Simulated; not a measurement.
{"formula": "ZrTi2Se4", "space_group": "C2/m", "property": "electric field gradients and quadrupole couplings", "method": {"name": "r²SCAN", "program": "dft", "known_error": "In our tests on 74 crystals, none a known magnet or with a U, 83 quadrupole couplings lay typically 10% from the measured ones, but small ones can be far off, and in four salts with nearly degenerate d orbitals Fe's Mössbauer splittings were mostly 1.6 to 3 times too large."}, "notes": ["The gradients are for atoms at rest. Vzz is the tensor's principal value of largest size. A coupling is the size of eQVzz/h, for the isotope's tabulated quadrupole moment Q (Stone, IAEA, INDC(NDS)-0833, 2021). A site's number counts its element's sites in the structure's order.", "The gradients are those of the magnetic state, whose order, uneven filling of the orbitals or slight distortion can give a site a gradient or an asymmetry that the structure's symmetry forbids. Where it makes a site's atoms differ, the largest is given. An NQR line leaves out the hyperfine field of that order, which would split it.", "The remaining notes are on the crystal's structure and ground state.", "Without a U, r²SCAN can turn an insulating sulfide or selenide with moments into a metal, as r²SCAN did GaV₄S₈ in our tests, though most such metals had no gap in HSE06 either.", "r²SCAN can give a metal moments that are too large, or that the real one lacks, and can choose the wrong order."], "caution": "Some of these results are doubtful; see the notes after them.", "values": {"sites": {"Zr": {"Vzz_1e21_V_per_m2": -9.45, "asymmetry": 0.39, "isotope": "91Zr", "quadrupole_coupling_size_MHz": 40.2, "highest_NQR_line_MHz": 11.7}, "Ti": {"Vzz_1e21_V_per_m2": -2.62, "asymmetry": 0.32, "Vzz_axis": "at 52° to its shortest bond (to Se)", "isotope": "49Ti", "quadrupole_coupling_size_MHz": 15.6, "highest_NQR_line_MHz": 3.32}, "Se1": {"Vzz_1e21_V_per_m2": -2.05, "asymmetry": 0.97}, "Se2": {"Vzz_1e21_V_per_m2": -2.36, "asymmetry": 0.56}}}, "structure": {"cell": {"a": 13.911, "b": 3.688, "c": 6.583, "beta": 117.8}, "sites": [["Zr", "2a", 0, 0, 0], ["Ti", "4i", 0.2508, 0, 0.2953], ["Se", "4i", 0.1172, 0, 0.4606], ["Se", "4i", 0.361, 0, 0.0269]], "relaxed_in": "r²SCAN", "starting_structure": "a calculated one from the Alexandria database"}, "ground_state": {"method": "r²SCAN", "program": "dft", "energy_above_hull_meV_per_atom": 37, "magnetic_order": "ferromagnetic"}, "notes_on_the_results": {"notes": ["At Zr, Se1 and Se2, a coarser mesh of k-points may change the gradient by up to a quarter, or by 0.04 × 10²¹ V/m² where it is small.", "Where the asymmetry is near 1, Vzz's sign and axis say little."]}, "run_times": {"this_property": ["r²SCAN single point with electric field gradients, 2 runs (7 atoms, spin-polarised): 2.3 min (1,296 k-points) and 4.1 min (3,024 k-points) on 16 vCPUs (Intel Xeon)."]}}